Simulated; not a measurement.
{"formula": "Rb3NaAg2As2", "space_group": "Pm", "property": "relaxed structure and formation energy", "method": {"name": "r²SCAN+rVV10", "program": "dft"}, "notes": ["A learned potential took the relaxation's first steps, and DFT finished it. No distortion of lower symmetry was looked for, except any that an order of spins or orbitals brings, so the crystal may be unstable against one.", "The hull is built from a list of measured and predicted phases of these elements, in the same method. Most of those were relaxed by a learned potential and then loosely by DFT, which in a few left the potential's cell as it was.", "In our tests the cohesive energies of 22 transition metals missed by 0.4 eV per atom on average, and a compound carries its elements' errors in proportion.", "A label such as Rb1 counts that element's sites, in the structure's order.", "The formation energy is relative to bcc Rb, bcc Na, fcc Ag and grey As.", "Our list of phases has no other structure of this formula, so none was compared.", "The gap in r²SCAN+rVV10 is typically 20 to 30% too narrow, by our tests."], "structure": {"cell": {"a": 6.417, "b": 5.921, "c": 6.529, "beta": 102.29}, "sites": [["Rb", "1a", 0, 0, 0], ["Rb", "1a", 0.3534, 0, 0.6665], ["Rb", "1b", 0.0827, 0.5, 0.3735], ["Na", "1b", 0.6931, 0.5, 0.6735], ["Ag", "2c", 0.5525, 0.2476, 0.201], ["As", "1a", 0.799, 0, 0.4656], ["As", "1b", 0.3319, 0.5, 0.9261]], "relaxed_in": "r²SCAN+rVV10", "before_relaxation": {"source": "a calculated one from the Open Quantum Materials Database", "space_group": "Pm", "cell": {"a": 6.549, "b": 6.087, "c": 6.566, "beta": 102.84}, "sites": [["Rb", "1a", 0, 0, 0], ["Rb", "1a", 0.3597, 0, 0.6684], ["Rb", "1b", 0.0757, 0.5, 0.3762], ["Na", "1b", 0.6855, 0.5, 0.6843], ["Ag", "2c", 0.5525, 0.2489, 0.2023], ["As", "1a", 0.7988, 0, 0.4634], ["As", "1b", 0.3297, 0.5, 0.9285]]}}, "values": {"formation_energy_eV_per_atom": -0.429, "energy_above_hull_meV_per_atom": 32, "cohesive_energy_eV_per_atom": 2.44, "band_gap_eV": 1.19, "gap_is_direct": false, "least_direct_gap_eV": 1.34, "density_g_per_cm3": 4.42, "volume_Å3_per_atom": 30.3, "magnetic_order": "none", "dimensions_of_bonding": 3, "is_polar": true, "nearest_neighbours_Å": {"Ag–As": 2.53, "Na–As": 3.12, "Rb–As": 3.39, "Rb–Na": 3.49}, "neighbours": {"Rb1": "4 As (1 at 3.45, 1 at 3.55 and 2 at 3.74 Å), 3 Rb (1 at 3.46 and 2 at 3.80 Å) and 4 Ag (2 at 3.70 and 2 at 3.80 Å)", "Rb2": "4 As (1 at 3.39, 2 at 3.43 and 1 at 3.52 Å), 3 Rb (1 at 3.46 and 2 at 3.75 Å), 2 Na at 3.67 Å and 4 Ag (2 at 3.75 and 2 at 3.83 Å)", "Rb3": "2 Na at 3.49 and 3.99 Å, 4 As (2 at 3.59 and 2 at 3.62 Å), 4 Ag (2 at 3.67 and 2 at 3.75 Å) and 4 Rb (2 at 3.75 and 2 at 3.80 Å)", "Na": "3 As (1 at 3.12 and 2 at 3.39 Å), 2 Ag at 3.37 Å and 6 Rb at 3.49 to 3.99 Å", "Ag": "2 As at 2.53 and 2.54 Å (176° apart), 2 Ag at 2.93 and 2.99 Å, 1 Na at 3.37 Å and 6 Rb at 3.67 to 3.83 Å", "As1": "2 Ag at 2.54 Å (70° apart), 2 Na at 3.39 Å and 6 Rb at 3.39 to 3.59 Å", "As2": "2 Ag at 2.53 Å (73° apart), 1 Na at 3.12 Å and 6 Rb (2 at 3.43, 2 at 3.62 and 2 at 3.74 Å)"}, "lowest_mixture_of_other_formulas": [{"formula": "Rb2AgAs", "space_group": "Cmcm", "share_of_atoms": 0.5, "formation_energy_eV_per_atom": -0.463, "structure_is_by_analogy": true}, {"formula": "Rb3Ag3As2", "space_group": "R-3m", "share_of_atoms": 0.333, "formation_energy_eV_per_atom": -0.416, "structure_is_by_analogy": true}, {"formula": "Na3As", "space_group": "P6_3/mmc", "share_of_atoms": 0.167, "formation_energy_eV_per_atom": -0.544, "structure_is_from": "the Materials Project"}], "energy_above_that_mixture_meV_per_atom": 32}, "notes_on_the_results": {"notes": ["Through its 3 As, Na shares corners with 2 Na (Na–As–Na 122°). That count leaves out Rb and Ag.", "No moments survive from a start with parallel spins.", "The band gap is indirect, from the zone-boundary point k = (0.5, 0, −0.5) to Γ. The least direct gap lies at Γ. Here k is in the reciprocal axes of the conventional cell."], "on_the_method": {"known_error": "On compounds with a large volume per atom in our tests, it missed measured formation enthalpies by 0.06 eV per atom and volumes by 1.7% on average. Its competing phases and elements may have used any of our builds. Put on one zero, their energies agreed within 0.13 meV per atom in nine of ten, but about one magnetic run in fifty ended in another state."}}, "run_times": {"relaxation_and_ground_state": ["The learned potential PET-MAD, first guess at the structure, which DFT may not use (8 atoms): 11 s on 4 vCPUs (Intel Xeon).", "r²SCAN+rVV10 single point, 2 runs (8 atoms): 9 s (36 k-points, spin-polarised) and 15 s (168 k-points) on 4 vCPUs (AMD EPYC).", "r²SCAN+rVV10 relaxation (8 atoms, 36 k-points, 6 steps): 11 s on 4 vCPUs (AMD EPYC).", "r²SCAN+rVV10 single point with band energies (8 atoms, 36 k-points, bands at 96 k-points): 7 s on 16 vCPUs (AMD EPYC).", "r²SCAN+rVV10 single point with band energies (8 atoms, 36 k-points, bands at 21 k-points): 16 s on 4 vCPUs (Intel Xeon).", "Together these used 6.0 vCPU-minutes."]}}